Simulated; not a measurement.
{"formula": "C6H7NO2S", "space_group": "Pc", "property": "orbital make-up of the electronic states", "method": {"name": "r²SCAN+rVV10, with Löwdin's projections of the states", "program": "our DFT code", "known_error": "In our tests on 61 crystals, our DFT code and VASP agreed within 0.05 eV on a centre and 1 point on a share nine times in ten, but another choice of orbitals often changes a share by 10 to 60% of itself, and typically moves a centre by 0.1 eV, or by 0.3 for an early metal's d and 0.7 for a metal's p."}, "notes": ["Our DFT code projects the states on free atoms' orbitals, made orthogonal by Löwdin's method, and our own script averages over energy, so counts and shares are approximate.", "A shell's centre is the mean energy of the middle 80% of its filled states, over all its element's atoms, and its marks are the means around their 10% and 90% points. Its count includes its share of the bonds, so a formally empty shell has one too.", "Energies are from the valence-band top, and states are counted down to −12 eV. A shell may have gaps between its marks, so its centre is a mean and needn't be a level. Weight in a distant band can pull a mark far out, and the centre too.", "The shares of the highest filled and the lowest empty state are means over any states that are degenerate with them. Those within 0.3 eV can differ, since a flatter band nearby can outweigh that state.", "The rest of the states lies in shells that aren't named, such as most elements' outer s, or in no orbital, as between the atoms.", "The remaining notes are on the crystal's structure and ground state.", "In a crystal of molecules, the gap in r²SCAN+rVV10 was typically 35 to 45% narrower than by G₀W₀ in our tests."], "caution": "Some of these results are doubtful; see the notes after them.", "structure": {"cell": {"a": 8.065, "b": 4.902, "c": 8.644, "beta": 108.08}, "sites": [["C", "2a", 0, 0.0329, 0], ["C", "2a", 0.0053, 0.4161, 0.8229], ["C", "2a", 0.1729, 0.0831, 0.0884], ["C", "2a", 0.1783, 0.4634, 0.9124], ["C", "2a", 0.2614, 0.2991, 0.0449], ["C", "2a", 0.918, 0.2006, 0.8684], ["H", "2a", 0.2486, 0.3701, 0.379], ["H", "2a", 0.2391, 0.0484, 0.6898], ["H", "2a", 0.3959, 0.3391, 0.1143], ["H", "2a", 0.5999, 0.4838, 0.8774], ["H", "2a", 0.5978, 0.1863, 0.974], ["H", "2a", 0.9294, 0.1362, 0.5303], ["H", "2a", 0.9385, 0.4559, 0.2203], ["O", "2a", 0.6532, 0.275, 0.607], ["O", "2a", 0.6674, 0.152, 0.2632], ["N", "2a", 0.5797, 0.2784, 0.8643], ["S", "2a", 0.6962, 0.1388, 0.7622]], "relaxed_in": "r²SCAN+rVV10", "starting_structure": "a measured one from the Crystallography Open Database"}, "values": {"filled_shells": {"C 2p": {"electrons_per_atom": 2.9, "centre_eV": -4.03, "lower_mark_eV": -9.0, "upper_mark_eV": -0.4}, "H 1s": {"electrons_per_atom": 0.6, "centre_eV": -5.61, "lower_mark_eV": -9.5, "upper_mark_eV": -2.5}, "O 2p": {"electrons_per_atom": 4.8, "centre_eV": -3.07, "lower_mark_eV": -6.7, "upper_mark_eV": -1.5}, "N 2p": {"electrons_per_atom": 4.3, "centre_eV": -4.69, "lower_mark_eV": -8.7, "upper_mark_eV": -1.0}, "S 3p": {"electrons_per_atom": 1.6, "centre_eV": -7.08, "lower_mark_eV": -10.1, "upper_mark_eV": -4.1}}, "shares_within_0.3_eV_of_the_valence_band_top_percent": {"C 2p": 88, "N 2p": 9, "O 2p": 2, "the rest": 1}, "shares_within_0.3_eV_of_the_conduction_band_bottom_percent": {"C 2p": 83, "S 3p": 4, "N 2p": 3, "O 2p": 3, "the rest": 8}, "shares_of_the_highest_filled_state_percent": {"C 2p": 94, "N 2p": 5, "O 2p": 1, "the rest": 1}, "shares_of_the_lowest_empty_state_percent": {"C 2p": 81, "S 3p": 4, "N 2p": 3, "O 2p": 3, "H 1s": 1, "the rest": 8}}, "ground_state": {"method": "r²SCAN+rVV10", "program": "our DFT code", "energy_above_hull_meV_per_atom": 222, "magnetic_order": "none"}, "notes_on_the_results": {"notes": ["What a shell has below the lowest energy that is counted, as in the 2s bands of N, O and F, is left out, so its count can be short. That limit may run through a band here, so the marks and centres of S 3p may depend on it.", "The remaining notes are on the crystal's structure and ground state.", "The crystal's relaxation moved far from the starting structure.", "Its volume ends 8% smaller and its cell's b ends 11% shorter than in the measured structure from which it began. The calculation leaves out thermal and zero-point expansion.", "Another structure of this formula, a measured one (COD 2018597) in space group P2_1/c, made of separate C₆H₇O₂NS molecules whose atoms are bonded differently, lies 58 meV per atom below the crystal."]}, "run_times": {"this_property": ["Our DFT code, r²SCAN+rVV10 single point with density of states (34 atoms, 60 k-points, 672-point k-mesh for the density of states): 2.3 min on 16 vCPUs (Intel Xeon)."]}}